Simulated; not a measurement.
{"formula": "Ca3Pt3Ga8", "space_group": "C2/m", "property": "electric field gradients and quadrupole couplings", "method": {"name": "r²SCAN", "program": "dft", "known_error": "These runs use's own PAW data, which differ from the ground state's."}, "notes": ["The gradients are for atoms at rest. Vzz is the tensor's principal value of largest size. A coupling is the size of eQVzz/h, for the isotope's tabulated quadrupole moment Q (Stone, IAEA, INDC(NDS)-0833, 2021). A site's number counts its element's sites in the structure's order.", "Spin–orbit coupling is left out, which can move the gradients at and beside Pt. In our tests it moved some heavy elements' by next to nothing, and Bi's in Bi₂Se₃ by over half."], "caution": "Some of these results are doubtful; see the notes after them.", "values": {"sites": {"Ca1": {"Vzz_1e21_V_per_m2": 2.14, "asymmetry": 0.75, "isotope": "43Ca", "quadrupole_coupling_size_MHz": 2.12, "highest_NQR_line_MHz": 0.426}, "Ca2": {"Vzz_1e21_V_per_m2": -0.85, "asymmetry": 0.81, "isotope": "43Ca", "quadrupole_coupling_size_MHz": 0.838, "highest_NQR_line_MHz": 0.167}, "Pt1": {"Vzz_1e21_V_per_m2": -4.27, "asymmetry": 0.97, "Vzz_axis": "along a"}, "Pt2": {"Vzz_1e21_V_per_m2": -18.6, "asymmetry": 0.55, "Vzz_axis": "at 19° to its shortest bond (to Ga)"}, "Ga1": {"Vzz_1e21_V_per_m2": -6.16, "asymmetry": 0.15, "isotope": "69Ga", "quadrupole_coupling_size_MHz": 25.5, "highest_NQR_line_MHz": 12.8}, "Ga2": {"Vzz_1e21_V_per_m2": 5.11, "asymmetry": 0.87, "isotope": "69Ga", "quadrupole_coupling_size_MHz": 21.1, "highest_NQR_line_MHz": 11.8}, "Ga3": {"Vzz_1e21_V_per_m2": 5.4, "asymmetry": 0.76, "isotope": "69Ga", "quadrupole_coupling_size_MHz": 22.3, "highest_NQR_line_MHz": 12.2}, "Ga4": {"Vzz_1e21_V_per_m2": -4.67, "asymmetry": 0.94, "isotope": "69Ga", "quadrupole_coupling_size_MHz": 19.3, "highest_NQR_line_MHz": 11.0}}}, "structure": {"cell": {"a": 15.658, "b": 4.361, "c": 9.091, "beta": 124.13}, "sites": [["Ca", "2a", 0, 0, 0], ["Ca", "4i", 0.2891, 0, 0.2964], ["Pt", "2c", 0, 0, 0.5], ["Pt", "4i", 0.3474, 0, 0.9974], ["Ga", "4i", 0.1383, 0, 0.4246], ["Ga", "4i", 0.148, 0, 0.8582], ["Ga", "4i", 0.3448, 0, 0.7169], ["Ga", "4i", 0.4964, 0, 0.325]], "relaxed_in": "r²SCAN", "starting_structure": "a calculated one from the Alexandria database"}, "ground_state": {"method": "r²SCAN", "program": "dft", "energy_above_hull_meV_per_atom": 29, "magnetic_order": "none"}, "notes_on_the_results": {"notes": ["At Pt1, a coarser mesh of k-points changes the gradient by 8%.", "By Löwdin's projections in the DFT code, Pt1's d orbitals hold 8.96 electrons, and dxy + dx²−y² − (dxz + dyz)/2 − dz² is +0.02, with z along the axis of Vzz; Pt2's d orbitals hold 9.03 electrons, and dxy + dx²−y² − (dxz + dyz)/2 − dz² is +0.04, with z along the axis of Vzz. These counts move charge from anions to cations, so they compare only between sites with like neighbours, and to about 0.03 electron. A positive imbalance makes Vzz more positive, but uneven p orbitals, which aren't counted, often outweigh it.", "The gradient at Pt1 and Pt2 is what is left of large parts that cancel.", "At Ca1, Ca2, Ga1, Ga2, Ga3 and Ga4, a coarser mesh of k-points may change the gradient by up to a quarter, or by 0.04 × 10²¹ V/m² where it is small.", "We haven't compared a gradient at Pt1 and Pt2 with measurement, so the known error doesn't cover it.", "Where the asymmetry is near 1, Vzz's sign and axis say little."]}, "run_times": {"this_property": ["r²SCAN single point with electric field gradients (14 atoms, 756 k-points): 4.0 min on 16 vCPUs (Intel Xeon).", "r²SCAN single point with electric field gradients on a coarser k-mesh as a check (14 atoms, 400 k-points): 91 s on 4 vCPUs (Intel Xeon).", "r²SCAN single point (14 atoms, 400 k-points): 55 s on 16 vCPUs (Intel Xeon).", "Together these used 84 vCPU-minutes."]}}